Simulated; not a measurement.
{"formula": "Ag2In4Ga", "space_group": "C2/m", "property": "optical response and colour of a metal", "method": {"name": "r²SCAN", "program": "dft", "known_error": "In our tests on 21 metals, its reflectance near 633 nm missed the measured one by 4 percentage points in the median, but by 19 to 28 in copper, TiN and AuAl₂, and in an earlier test by 38 in VN."}, "notes": ["The spectrum is that of independent particles, without local fields or spin–orbit coupling. The free electrons' damping isn't calculated, but taken as 0.1 eV. The transitions between bands are smeared by 0.1 eV, and their lifetimes, which would smooth peaks and dips, are left out.", "A reflectance is a flat surface's at normal incidence, and the colour is that of its mirror reflection in daylight. They and ε are means over polarisations. The film is free-standing and has that mean ε, and the sunlight is AM1.5G. The sphere is far smaller than the wavelength, and a value for a range is a mean over photon energy.", "r²SCAN puts the filled d bands of Ag too high, so any transitions from them begin too low, in a true metal by some tenths of an eV.", "The lowest plasmon is taken as the first energy at which ε₁ rises through zero with an ε₂ under 2, or under 5 if that zero is sharp. The strongest peak of energy loss can lie far higher. Over 8 eV ε₁ often grazes zero, so the plasmon can be many eV wide, and another zero could have counted. Its energy hasn't been tested against measurement."], "structure": {"cell": {"a": 13.317, "b": 4.435, "c": 5.735, "beta": 110.27}, "sites": [["Ag", "4i", 0.2109, 0, 0.3314], ["In", "4i", 0.1748, 0, 0.8079], ["In", "4i", 0.4393, 0, 0.6656], ["Ga", "2a", 0, 0, 0]], "relaxed_in": "r²SCAN", "starting_structure": "a calculated one from the Alexandria database"}, "values": {"unscreened_plasma_energy_of_free_electrons_eV": 6.4, "least_unscreened_plasma_energy_over_polarisations_eV": 5.69, "polarisation_of_plasmon_and_onset": "in the direction in which the crystal conducts best", "lowest_plasmon_eV": 10.85, "interband_onset_eV": null, "reflectance_percent": {"450 nm": 80, "550 nm": 82, "633 nm": 82, "650 nm": 82}, "permittivity_at_633_nm": {"ε1": -30, "ε2": 22}, "interband_ε2": {"0.5 eV": 112, "0.75 eV": 88, "1 eV": 76, "1.25 eV": 63, "1.5 eV": 39, "2 eV": 20, "3 eV": 7.5, "5 eV": 2.4}, "plasmonic_quality_−ε1/ε2_at_633_nm": 1.3, "colour_CIELAB": {"L*": 92, "a*": 0, "b*": 1, "C*": 1}, "sunlight_absorbed_by_an_opaque_piece_percent": 19, "daylight_through_a_10_nm_film_percent": 17, "width_of_hyperbolic_range_eV": 0.0, "absorption_of_a_small_sphere_in_water_um2_per_um3": {"400 to 700 nm": 8.3, "700 to 1350 nm": 1.9}, "mean_interband_ε2_from_800_to_2500_nm": 75}, "ground_state": {"method": "r²SCAN", "program": "dft", "energy_above_hull_meV_per_atom": 39, "magnetic_order": "none"}, "notes_on_the_results": {"notes": ["The free electrons' plasma energy is 6.40 eV (6.9 along b, 6.6 at 4° from c and 5.7 nearly perpendicular to the bc plane). The plasmon is given for light polarised in the direction in which the crystal conducts best. With the transitions between bands, the lowest plasmon lies at 10.85 eV, where that polarisation's ε₁ rises through zero and ε₂, with the free electrons' part, is 0.76.", "For light polarised in the direction in which the crystal conducts best, the ε₂ of the transitions between bands is already over 1 at 0.3 eV, the lowest energy that is looked at, so no onset is given. A clear window, in which it stays under 1 just above the plasmon, is looked for only where the plasmon lies under 5 eV.", "At 633 nm, depending on the polarisation, the reflectance runs from 78 to 84%, a contrast of 6 points.", "The absorption of a small sphere of it in water has no strong, clear peak between 0.5 and 5 eV, but rises to 205 μm² per μm³ by 5 eV. The sphere's plasmon needs ε₁ near −3.5 and a small ε₂."]}, "run_times": {"this_property": ["r²SCAN single point with independent-particle optics (7 atoms, 392 k-points, 196-point k-mesh for the optics, 100 bands, k·p interpolation between the k-points): 90 s on 4 vCPUs (AMD EPYC)."]}}